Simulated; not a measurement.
{"material": "Mo3Pt", "space_group": "Pm-3n (223)", "method": "Plane-wave PAW DFT in our DFT code, on a perfect, fully ordered crystal, which may really be disordered, or stable only at another pressure or temperature. The main method, r²SCAN, relaxed it at 0 K within its space group, and searched its primitive cell for a lower electronic or magnetic state. Its Fermi surface is in r²SCAN, PBEsol, LAK (the meta-GGA of Lebeda, Aschebrock and Kümmel), HSE06 and r²SCAN with spin–orbit coupling, all from that structure and any moments, with no further search. Spin–orbit coupling is left out unless it's named. The interpolated bands were cut into sheets at a row of energies, for a thermal mean at 295 K, and Chambers's formula was summed over the electrons' semiclassical orbits on them, without magnetic breakdown. Except in any section on phonons, the scattering isn't calculated. Every state is assumed to have either the same mean free path λ or the same relaxation time, whose size then cancels from the weak-field Hall coefficient. In r²SCAN, PBEsol, LAK, HSE06 and r²SCAN with spin–orbit coupling the sheets are the program's coarser ones, since the run with the usual ones failed. The Hall tensors for assumed scattering in r²SCAN, PBEsol, LAK, HSE06 and r²SCAN with spin–orbit coupling, at 295 K, and any bands' parts of them, come instead from further runs, in which our own code summed the weak-field limit of Chambers's formula over the sheets' triangles, with no orbits. Those sheets were cut at the usual accuracy.", "definitions": "The Hall tensor R is that of E = (R B) × J, and is negative for electrons. Its mean is a third of its trace. The Hall density is 1/|eR|, from that mean, and counts the carriers only for a single round pocket. ρλ is the resistivity times an equal path, and its mean is that of the mean conductivity. The Hall mobility is the size of the mean R over the mean resistivity, so in an anisotropic metal it mixes directions. It's left out where the anisotropy is extreme, or puts it above the mobility for every choice of axes. The ballistic conductance is per area of the named plane. x lies along a, y in the plane of a and b, and z at right angles to both.", "tests": "Our tests, as shares of a Hall tensor's largest component (or of 0.5e-10 m³/C, if that is more), for assumed scattering: in the main method, finer meshes and sheets moved about 4,000 metals' tensors at 0 K by a median 0.3%, about one in 100 by over 10%, and the worst by 56%. Our own sum over the triangles stands in for the orbits where the usual sheets failed, where ρλ differs over tenfold between directions, or where the tensors at 0 and 295 K lie very far apart. In PBEsol, VASP with BoltzTraP2 repeated 131 cells of up to 8 atoms within a median 2.5% for equal paths and 5% for equal times, though a tenth were over about 20% off, and the worst 73%. The finer settings moved the mean transverse magnetoresistance at 100 T nm by a median 0.3% of itself and up to 20%, where it's over 0.001%. HSE06's k-mesh is twice as coarse as the others', and neither it nor the phonons' meshes were tested.", "lab_check": "Our Hall coefficients missed their lab check, which was fixed beforehand for equal paths. In 15 nonmagnetic compounds at room temperature, two of them silicides and none an aluminide, the main method's differed from the measured ones by a median 59%, with one sign wrong, and 5 of 14 elements' signs were wrong too. For equal times the compounds' differed by 57%, with no sign wrong. With the phonons' own scattering they differed by 39%, with no sign wrong, in the 14 that gave a value. Most of the measurements are of films or were read off figures, and three doubtful ones were left out. Other studies of three of our worst misses, which we looked for only afterwards, differ from those used by up to tenfold and lie nearer to ours, so these figures may overstate our errors up to twofold.", "series": ["The Mo–Pt system: Hall coefficients", "Crystals in Pm-3n with 6 Mo and 2 X in the primitive cell: Hall coefficients"], "doubts": ["Some of these results are doubtful; see the notes after them."], "with_the_phonons'_scattering": {"method": "The linearised Boltzmann equation was solved at 295 K, at each functional's own 0 K lattice and without spin–orbit coupling, with harmonic phonons and their couplings from density-functional perturbation theory. It leaves out thermal expansion, anharmonicity, defects and all other scattering. The mean free path is ρλ over the resistivity, averaged over three axes.", "no_result": {"r²SCAN": "Its harmonic phonons have imaginary modes, of up to 4.2i meV, beside which the scattering has no converged value."}}, "Hall_coefficient_at_295_K_for_assumed_scattering_1e-10_m3_C": {"r²SCAN": {"equal_mean_free_paths": -0.472, "equal_relaxation_times": -1.61}, "PBEsol": {"equal_mean_free_paths": -0.374, "equal_relaxation_times": -1.22}, "LAK": {"equal_mean_free_paths": -0.364, "equal_relaxation_times": -1.65}, "HSE06": {"equal_mean_free_paths": -0.249, "equal_relaxation_times": -1.8}, "r²SCAN with spin–orbit coupling": {"equal_mean_free_paths": -0.312, "equal_relaxation_times": -1.37}}, "its_mean_for_equal_paths": {"sign": "All 5 methods with a value have it negative, though they share that assumption.", "range_across_methods_1e-10_m3_C": 0.223, "as_percent_of_their_mean_size": 63.0}, "from_that_mean": {"r²SCAN": {"sign": "as of electrons", "Hall_density_1e22_per_cm3": 13.2, "Hall_density_per_atom": 2.05, "Hall_mobility_for_each_nm_of_path_cm2_V_s": 0.501}, "PBEsol": {"sign": "as of electrons", "Hall_density_1e22_per_cm3": 16.7, "Hall_density_per_atom": 2.59, "Hall_mobility_for_each_nm_of_path_cm2_V_s": 0.408}, "LAK": {"sign": "as of electrons", "Hall_density_1e22_per_cm3": 17.1, "Hall_density_per_atom": 2.66, "Hall_mobility_for_each_nm_of_path_cm2_V_s": 0.374}, "HSE06": {"sign": "as of electrons", "Hall_density_1e22_per_cm3": 25.1, "Hall_density_per_atom": 3.88, "Hall_mobility_for_each_nm_of_path_cm2_V_s": 0.251}, "r²SCAN with spin–orbit coupling": {"sign": "as of electrons", "Hall_density_1e22_per_cm3": 20.0, "Hall_density_per_atom": 3.1, "Hall_mobility_for_each_nm_of_path_cm2_V_s": 0.306}}, "by_band_in_r²SCAN_for_equal_paths": {"about": "The bands near the Fermi level, upwards in energy, but for those with next to no part. Two that a screw axis sticks together on a face of the zone count as one.", "bands": [{"percent_of_the_conductivity": 0.1, "part_of_the_mean_Hall_coefficient_1e-10_m3_C": 0.037}, {"percent_of_the_conductivity": 0.2, "part_of_the_mean_Hall_coefficient_1e-10_m3_C": 0.075}, {"percent_of_the_conductivity": 13.1, "part_of_the_mean_Hall_coefficient_1e-10_m3_C": 0.519}, {"percent_of_the_conductivity": 41.6, "part_of_the_mean_Hall_coefficient_1e-10_m3_C": 0.165}, {"percent_of_the_conductivity": 39.1, "part_of_the_mean_Hall_coefficient_1e-10_m3_C": -0.447}, {"percent_of_the_conductivity": 5.8, "part_of_the_mean_Hall_coefficient_1e-10_m3_C": -0.822}]}, "magnetoresistance": {"about": "The rise of the resistivity in a field, in % and to no finer than 0.001, for equal paths. It depends only on the field times the path. A mean is over fields and currents along x, y and z. These values have no lab check.", "transverse_mean": {"r²SCAN": {"100 T nm": 4.3, "1000 T nm": 73.0}, "PBEsol": {"100 T nm": 4.2, "1000 T nm": 73.0}, "LAK": {"100 T nm": 4.2, "1000 T nm": 69.0}, "HSE06": {"100 T nm": 4.1, "1000 T nm": 68.0}, "r²SCAN with spin–orbit coupling": {"100 T nm": 3.6, "1000 T nm": 71.0}}, "longitudinal_mean": {"r²SCAN": {"100 T nm": 1.6, "1000 T nm": 20.0}, "PBEsol": {"100 T nm": 1.5, "1000 T nm": 19.0}, "LAK": {"100 T nm": 1.6, "1000 T nm": 21.0}, "HSE06": {"100 T nm": 1.4, "1000 T nm": 17.0}, "r²SCAN with spin–orbit coupling": {"100 T nm": 1.3, "1000 T nm": 21.0}}}, "Fermi_surface": {"r²SCAN": {"rho_lambda_1e-16_ohm_m2": 9.41, "mean_speed_1e5_m_s": 4.44, "ballistic_conductance_1e15_S_m2": {"(001)": 0.73, "(110)": 0.799, "(111)": 0.839}}, "PBEsol": {"rho_lambda_1e-16_ohm_m2": 9.17, "mean_speed_1e5_m_s": 4.44, "ballistic_conductance_1e15_S_m2": {"(001)": 0.742, "(110)": 0.819, "(111)": 0.866}}, "LAK": {"rho_lambda_1e-16_ohm_m2": 9.72, "mean_speed_1e5_m_s": 4.19, "ballistic_conductance_1e15_S_m2": {"(001)": 0.715, "(110)": 0.774, "(111)": 0.805}}, "HSE06": {"rho_lambda_1e-16_ohm_m2": 9.92, "mean_speed_1e5_m_s": 5.08, "ballistic_conductance_1e15_S_m2": {"(001)": 0.692, "(110)": 0.758, "(111)": 0.795}}, "r²SCAN with spin–orbit coupling": {"rho_lambda_1e-16_ohm_m2": 10.2, "mean_speed_1e5_m_s": 3.96, "ballistic_conductance_1e15_S_m2": {"(001)": 0.68, "(110)": 0.738, "(111)": 0.773}}}, "at_0_K": {"Hall_coefficient_1e-10_m3_C": {"r²SCAN": {"equal_mean_free_paths": -0.819, "equal_relaxation_times": -1.7}}, "largest_change_of_a_component_with_finer_meshes_and_sheets_in_r²SCAN": {"equal_mean_free_paths": {"1e-10_m3_C": 0.014, "percent_of_the_largest_component": 1.7}, "equal_relaxation_times": {"1e-10_m3_C": 0.005, "percent_of_the_largest_component": 0.3}}}, "copper_calculated_likewise": {"Hall_coefficient_at_295_K_1e-10_m3_C": {"with_the_phonons'_scattering": {"r²SCAN": -0.399, "PBEsol": -0.389, "RPBE": -0.477}, "equal_mean_free_paths": {"r²SCAN": -0.357, "PBEsol": -0.358, "LAK": -0.35, "HSE06": -0.375}, "equal_relaxation_times": {"r²SCAN": -0.452, "PBEsol": -0.453, "LAK": -0.444, "HSE06": -0.472}}, "transverse_magnetoresistance_at_100_T_nm_percent": {"r²SCAN": 0.027, "PBEsol": 0.027, "LAK": 0.027, "HSE06": 0.028}}, "structure_in_r²SCAN": {"conventional_cell": {"lengths_A": [4.9852, 4.9852, 4.9852], "angles_deg": [90.0, 90.0, 90.0]}, "primitive_vectors_A": [[4.9852, 0.0, 0.0], [0.0, 4.9852, 0.0], [0.0, 0.0, 4.9852]], "fractional_sites": [["Mo", 0.25, 0.0, 0.5], ["Mo", 0.75, 0.0, 0.5], ["Mo", 0.5, 0.25, 0.0], ["Mo", 0.5, 0.75, 0.0], ["Mo", 0.0, 0.5, 0.25], ["Mo", 0.0, 0.5, 0.75], ["Pt", 0.0, 0.0, 0.0], ["Pt", 0.5, 0.5, 0.5]]}, "notes_on_the_results": {"doubts": ["In HSE06 the program warned of a possible lower state, with a gap or unpaired spins, though true metals can get that warning too. None was searched for.", "Its lattice has imaginary harmonic phonons at 295 K in r²SCAN, of up to 4.2i meV. Whether the real crystal keeps this structure wasn't calculated.", "In r²SCAN its bands' parts of the mean Hall coefficient for equal paths nearly cancel, so unequal scattering could change even its sign."]}, "run_times": ["r²SCAN relaxation of the crystal, with a search for lower electronic states, in our DFT code (8 atoms): 37 s on 32 vCPUs (AMD EPYC).", "r²SCAN Fermi sheets at 295 K, with their orbits in a magnetic field, in our DFT code, in which at least one calculation stopped for want of memory: 30 s on 16 vCPUs (AMD EPYC).", "r²SCAN Fermi sheets at 295 K, with their orbits in a magnetic field, in our DFT code (8 atoms): 90 s on 16 vCPUs (AMD EPYC).", "r²SCAN Fermi sheets at 0 K, with their orbits in a magnetic field, in our DFT code, 2 runs (8 atoms): 36 to 57 s each on 16 vCPUs (AMD EPYC 9R45, Intel Xeon).", "PBEsol Fermi sheets at 295 K, with their orbits in a magnetic field, in our DFT code, in which at least one calculation stopped for want of memory: 18 s on 16 vCPUs (AMD EPYC).", "PBEsol Fermi sheets at 295 K, with their orbits in a magnetic field, in our DFT code (8 atoms): 53 s on 16 vCPUs (Intel Xeon).", "LAK Fermi sheets at 295 K, with their orbits in a magnetic field, in our DFT code, in which at least one calculation stopped for want of memory: 26 s on 16 vCPUs (AMD EPYC).", "LAK Fermi sheets at 295 K, with their orbits in a magnetic field, in our DFT code (8 atoms): 106 s on 16 vCPUs (AMD EPYC 9755).", "HSE06 Fermi sheets at 295 K, with their orbits in a magnetic field, in our DFT code, in which at least one calculation stopped for want of memory: 36 s on 16 vCPUs (AMD EPYC).", "HSE06 Fermi sheets at 295 K, with their orbits in a magnetic field, in our DFT code (8 atoms): 50 s on 16 vCPUs (AMD EPYC).", "r²SCAN with spin–orbit coupling Fermi sheets at 295 K, with their orbits in a magnetic field, in our DFT code, in which at least one calculation stopped for want of memory: 105 s on 16 vCPUs (AMD EPYC).", "r²SCAN with spin–orbit coupling Fermi sheets at 295 K, with their orbits in a magnetic field, in our DFT code (8 atoms): 118 s on 16 vCPUs (AMD EPYC).", "r²SCAN phonons and their Hall coefficient, in our DFT code (8 atoms): 1,964 s on 32 vCPUs (AMD EPYC 9755).", "r²SCAN Fermi sheets at 295 K, for the sum over their triangles, in our DFT code (8 atoms): 402 s on 16 vCPUs (AMD EPYC).", "PBEsol Fermi sheets at 295 K, for the sum over their triangles, in our DFT code (8 atoms): 731 s on 16 vCPUs (Intel Xeon).", "LAK Fermi sheets at 295 K, for the sum over their triangles, in our DFT code (8 atoms): 551 s on 16 vCPUs (Intel Xeon).", "HSE06 Fermi sheets at 295 K, for the sum over their triangles, in our DFT code (8 atoms): 275 s on 16 vCPUs (Intel Xeon 6975P-C).", "r²SCAN with spin–orbit coupling Fermi sheets at 295 K, for the sum over their triangles, in our DFT code (8 atoms): 1,030 s on 16 vCPUs (Intel Xeon)."]}